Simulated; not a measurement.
{"material": "amorphous SiO₂/largely crystalline HfO₂ with an oxide layer of Ti, at 3.6×10¹⁴ cations/cm²", "family": "thinner and thicker dipole layers between amorphous silica and largely crystalline hafnia", "design": {"dopant": "Ti", "codopant": null, "share": 50, "cations": 4}, "added_cations_1e14_per_cm2": {"Ti": 3.63}, "method": "Learned potentials made this structure. NEP89 quenched the two films, and PET-MAD relaxed them, and then, with every mass set to 25 u, melted the middle of the stack at 5000 K, held it at 3200 K for 4.5 ps, cooled it to 1400 K in 9 ps and then to 100 K, and relaxed it. r²SCAN at 500 eV (PAW, Γ point, dipole correction) then relaxed it for up to 12 steps, towards 0.12 eV/Å. Atoms tagged 0 stayed where the potentials put them, and those tagged 2 moved as one body. The undoped stacks' and crystalline oxides' values were calculated beforehand in the DFT code, with the same PAW files. A threshold shift is the vacuum step of a blank, which is the same stack with a layer of HfO₂, less this stack's. The blank's layer has as many cations as this one. What HSE06 adds to the blank is taken from a blank with eight. No cell was tested for whether bonds still join the silica to the hafnia.", "check_against_measurements": "At this dose the method failed its check. With La, Al and Y, mean shifts from the blank were 0.165 V off, where predicting no shift gives 0.166, though the three came out in the measured order. From the stack with no layer, which wasn't the check's zero, they were 0.05 V off. The measured values were interpolated or scaled from other doses, and the other elements and quantities are unchecked at this one. Measured with Ti alone, in other stacks: about +0.25 V for 1 nm of its oxide (Maeng et al., Applied Physics Letters 96, 082905, 2010).", "limits": "There is no silicon channel, gate metal or fixed charge, and the layer was put at the interface by hand. The potentials have no explicit long-range electrostatics. PET-MAD's energies favour large dipoles more than r²SCAN's do, so it probably exaggerates differences between layers. The slab's free faces can set its gap. The melt's height is fixed by an assumed volume for each oxide, which the added thickness mostly repeats.", "note": "This is one small glass. Its step scatters from glass to glass by 0.6 to 1.2 V, depending on the layer, so only the mean of many is a prediction. A state's shares are as the DFT code divides it among the atoms, and another division would give other shares.", "zero_of_the_shifts": "The blank only adds HfO₂ to HfO₂, which should shift nothing, yet its vacuum step lies 0.21 ± 0.05 V from that of the stack with no layer, for an unknown cause. So the zero of these shifts is unsure by about that much, and those from the blank were mostly more negative than the measured ones. This layer's mean shift is negative from the blank and positive from the stack with no layer, so the calculation doesn't show which way it moves a threshold.", "threshold_shift_of_all_cells_V": {"mean": -0.083, "standard_error": 0.065, "cells": 126, "mean_from_the_stack_with_no_layer": 0.122}, "r2SCAN": {"vacuum_step_hafnia_less_silica_eV": -0.581, "slab_gap_eV": 2.839, "highest_filled_state_shares": {"O": 0.95, "Si": 0.0, "Hf": 0.05, "Ti": 0.0}, "lowest_empty_state_shares": {"O": 0.2, "Si": 0.01, "Hf": 0.02, "Ti": 0.77}, "threshold_shift_V": -0.406, "largest_force_left_eV_per_angstrom": 0.103, "dopants": {"Ti": {"effective_coordination_number": 4.21, "oxygen_bond_angstrom": 1.866, "share_of_its_oxygens_on_Si": 0.47, "share_of_its_oxygens_on_Hf": 0.53}}, "Si_O_Si_bridges": 44, "oxygens_on_one_Si": 8, "O_O_bonds": 0}, "structure_from_the_learned_potentials": {"cell_angstrom": [10.5, 10.5, 28.0], "elements": "O O O O O O Si O O O O Si O Si O O O O O O Si Si O O O Si O O Si Si O O Si O O O Si Si O O O Si O Si O Si O O O O O Si Si Si O O Si Si O Si O Si O Si O O O Si O O O Si O O O Hf O O O Hf Hf Hf O O O Hf Hf O O O O O O O O O O O Hf O O Hf O Hf O Hf O O Hf Hf O O Hf O O Hf Hf Hf O O O O O Hf Hf Hf O O O O O O Hf O O O Hf Hf O O Hf Hf O O Ti Ti O O O O Ti Ti O O O O", "tags": "100011010110110101000100011010111101001101001011100110001101101100100010121122221211212212122221111112212112212121122112222121111212211211122212111111111111", "positions_angstrom": [[0.276, 4.129, 13.007], [0.661, 9.747, 8.309], [6.392, 0.08, 6.045], [7.056, 6.276, 7.934], [9.24, 1.272, 11.847], [6.568, 4.375, 9.736], [3.548, 4.322, 8.556], [10.251, 9.259, 12.83], [1.014, 5.761, 5.686], [2.365, 8.532, 10.161], [2.361, 3.638, 14.612], [2.032, 4.522, 5.985], [3.995, 6.967, 11.592], [6.422, 9.325, 10.104], [0.21, 8.219, 6.191], [8.561, 2.07, 9.564], [8.786, 9.761, 7.034], [3.486, 5.442, 9.678], [6.623, 9.384, 8.459], [3.448, 2.837, 9.204], [7.683, 5.137, 8.865], [3.607, 8.513, 11.223], [4.848, 4.446, 7.587], [6.923, 8.059, 6.109], [3.56, 4.6, 5.334], [10.234, 6.264, 9.696], [4.792, 4.3, 11.649], [0.083, 6.417, 8.098], [1.708, 9.898, 9.553], [8.781, 2.547, 8.059], [7.029, 8.015, 10.897], [2.359, 4.885, 12.032], [10.112, 7.7, 12.394], [3.159, 9.196, 12.629], [0.452, 0.403, 5.931], [0.957, 2.608, 10.991], [10.4, 6.648, 6.488], [6.131, 1.59, 6.612], [0.541, 4.998, 10.274], [8.603, 7.253, 12.822], [1.228, 3.154, 5.536], [0.949, 4.106, 11.542], [7.602, 1.926, 7.171], [0.953, 1.858, 6.498], [10.429, 7.471, 10.806], [5.069, 4.354, 5.98], [8.68, 5.894, 9.87], [4.862, 9.254, 10.525], [4.717, 8.475, 17.974], [2.431, 1.623, 7.107], [10.278, 2.245, 7.552], [0.368, 1.268, 11.736], [7.926, 1.548, 10.953], [3.51, 1.493, 8.299], [5.62, 2.829, 5.66], [5.017, 1.381, 7.765], [7.087, 7.094, 12.265], [6.381, 4.182, 11.343], [8.871, 6.285, 6.001], [3.711, 5.426, 11.263], [0.923, 0.113, 10.762], [7.275, 6.494, 6.343], [6.998, 5.488, 12.046], [10.262, 9.645, 14.444], [2.263, 4.556, 7.597], [8.531, 4.134, 7.927], [7.07, 0.195, 10.711], [10.399, 9.663, 6.864], [6.222, 5.468, 5.588], [3.064, 0.186, 9.108], [0.446, 6.78, 13.478], [7.186, 9.444, 6.924], [5.453, 6.658, 16.105], [4.122, 10.281, 22.654], [0.86, 1.35, 13.28], [9.346, 7.779, 18.537], [9.358, 2.634, 20.653], [7.618, 7.841, 22.609], [7.624, 10.283, 22.657], [5.869, 3.882, 22.237], [6.034, 2.59, 18.355], [7.621, 1.223, 21.132], [7.645, 1.501, 19.033], [8.019, 2.42, 16.938], [4.119, 2.588, 22.604], [8.227, 0.352, 16.643], [4.124, 6.468, 21.131], [9.371, 0.104, 20.843], [5.658, 3.815, 14.296], [4.118, 5.031, 22.662], [9.41, 8.449, 15.15], [2.364, 2.628, 20.651], [0.624, 5.028, 22.666], [9.366, 7.882, 20.651], [5.873, 0.105, 20.839], [3.92, 1.175, 13.629], [6.302, 4.522, 17.844], [3.124, 1.161, 16.097], [1.034, 5.344, 17.447], [7.597, 6.887, 18.887], [1.321, 9.744, 14.864], [5.874, 9.133, 22.229], [5.867, 2.631, 20.648], [4.43, 10.269, 17.128], [7.619, 5.033, 22.666], [9.512, 2.581, 18.489], [6.409, 10.322, 16.637], [0.614, 2.586, 22.607], [9.368, 3.883, 22.241], [5.742, 6.546, 18.097], [5.873, 5.352, 20.847], [0.315, 2.19, 16.636], [7.621, 6.471, 21.136], [4.037, 6.337, 19.056], [2.543, 9.886, 17.965], [2.375, 9.13, 22.229], [0.625, 6.465, 21.134], [4.126, 2.67, 14.874], [0.561, 1.407, 19.024], [2.38, 7.877, 20.644], [7.614, 2.59, 22.609], [4.128, 7.839, 22.602], [9.372, 5.356, 20.854], [2.13, 1.821, 17.81], [4.121, 1.219, 21.129], [0.001, 2.633, 14.658], [0.713, 6.904, 19.016], [4.302, 1.398, 18.635], [9.41, 0.472, 14.949], [0.629, 7.836, 22.601], [9.102, 9.602, 17.863], [2.372, 5.35, 20.844], [9.372, 9.134, 22.234], [8.644, 3.118, 14.53], [5.461, 2.457, 16.427], [0.622, 10.277, 22.66], [7.14, 3.886, 15.565], [2.731, 7.954, 18.492], [9.993, 4.395, 18.377], [2.369, 0.102, 20.84], [0.62, 1.218, 21.134], [2.37, 3.882, 22.237], [5.997, 7.535, 13.396], [5.874, 7.88, 20.644], [2.964, 10.21, 14.148], [1.756, 5.287, 14.039], [2.28, 6.845, 16.967], [4.116, 9.165, 15.249], [2.288, 3.759, 17.689], [0.43, 5.066, 15.436], [4.69, 7.388, 14.7], [9.523, 6.571, 15.137], [3.252, 6.307, 14.258], [7.015, 2.72, 11.648], [9.825, 6.696, 16.938], [7.992, 5.704, 15.267]]}, "structure_after_r2SCAN": {"cell_angstrom": [10.5, 10.5, 28.0], "elements": "O O O O O O Si O O O O Si O Si O O O O O O Si Si O O O Si O O Si Si O O Si O O O Si Si O O O Si O Si O Si O O O O O Si Si Si O O Si Si O Si O Si O Si O O O Si O O O Si O O O Hf O O O Hf Hf Hf O O O Hf Hf O O O O O O O O O O O Hf O O Hf O Hf O Hf O O Hf Hf O O Hf O O Hf Hf Hf O O O O O Hf Hf Hf O O O O O O Hf O O O Hf Hf O O Hf Hf O O Ti Ti O O O O Ti Ti O O O O", "tags": "100011010110110101000100011010111101001101001011100110001101101100100010121122221211212212122221111112212112212121122112222121111212211211122212111111111111", "positions_angstrom": [[0.472, 4.046, 12.966], [0.661, 9.747, 8.309], [6.392, 0.08, 6.045], [7.056, 6.276, 7.934], [9.351, 1.275, 11.842], [6.602, 4.361, 9.755], [3.548, 4.322, 8.556], [10.487, 9.236, 12.812], [1.014, 5.761, 5.686], [2.448, 8.508, 10.123], [2.727, 3.564, 14.415], [2.032, 4.522, 5.985], [4.135, 6.987, 11.522], [6.492, 9.323, 10.103], [0.21, 8.219, 6.191], [8.613, 2.059, 9.562], [8.786, 9.761, 7.034], [3.563, 5.474, 9.635], [6.623, 9.384, 8.459], [3.448, 2.837, 9.204], [7.683, 5.137, 8.865], [3.698, 8.521, 11.179], [4.848, 4.446, 7.587], [6.923, 8.059, 6.109], [3.56, 4.6, 5.334], [10.256, 6.238, 9.686], [4.879, 4.326, 11.649], [0.083, 6.417, 8.098], [1.739, 9.856, 9.528], [8.781, 2.547, 8.059], [7.08, 7.984, 10.848], [2.446, 4.893, 11.897], [10.274, 7.689, 12.358], [3.263, 9.176, 12.593], [0.452, 0.403, 5.931], [1.067, 2.561, 10.91], [10.4, 6.648, 6.488], [6.131, 1.59, 6.612], [0.53, 4.935, 10.232], [8.745, 7.3, 12.736], [1.228, 3.154, 5.536], [1.049, 4.058, 11.465], [7.602, 1.926, 7.171], [0.953, 1.858, 6.498], [10.54, 7.446, 10.76], [5.069, 4.354, 5.98], [8.697, 5.907, 9.852], [4.934, 9.311, 10.513], [5.255, 8.364, 17.781], [2.431, 1.623, 7.107], [10.278, 2.245, 7.552], [0.477, 1.239, 11.69], [8.021, 1.528, 10.963], [3.51, 1.493, 8.299], [5.62, 2.829, 5.66], [5.017, 1.381, 7.765], [7.232, 7.079, 12.216], [6.474, 4.166, 11.376], [8.871, 6.285, 6.001], [3.828, 5.454, 11.21], [0.95, 0.051, 10.731], [7.275, 6.494, 6.343], [7.15, 5.467, 12.034], [10.55, 9.618, 14.423], [2.263, 4.556, 7.597], [8.531, 4.134, 7.927], [7.196, 0.157, 10.721], [10.399, 9.663, 6.864], [6.222, 5.468, 5.588], [3.064, 0.186, 9.108], [0.62, 6.718, 13.384], [7.186, 9.444, 6.924], [5.8, 6.405, 15.981], [4.697, 10.202, 22.506], [1.051, 1.306, 13.199], [9.879, 7.7, 18.42], [9.934, 2.555, 20.505], [8.194, 7.762, 22.461], [8.2, 10.204, 22.509], [6.445, 3.803, 22.089], [6.562, 2.511, 18.203], [8.196, 1.144, 20.984], [8.234, 1.337, 18.845], [8.392, 2.509, 16.886], [4.695, 2.509, 22.456], [8.646, 0.369, 16.749], [4.7, 6.389, 20.983], [9.947, 0.025, 20.695], [5.984, 3.749, 14.108], [4.694, 4.952, 22.514], [9.708, 8.391, 15.085], [2.94, 2.549, 20.504], [1.2, 4.949, 22.519], [9.942, 7.803, 20.503], [6.449, 0.026, 20.692], [4.255, 1.085, 13.55], [6.774, 4.457, 17.795], [3.546, 1.085, 16.022], [1.55, 5.299, 17.285], [8.151, 6.792, 18.729], [1.609, 9.736, 14.844], [6.449, 9.054, 22.081], [6.442, 2.552, 20.501], [4.846, 10.151, 17.017], [8.195, 4.954, 22.518], [10.056, 2.595, 18.336], [6.814, 10.458, 16.623], [1.19, 2.507, 22.459], [9.944, 3.804, 22.093], [6.269, 6.461, 17.958], [6.448, 5.273, 20.699], [0.675, 2.188, 16.56], [8.197, 6.392, 20.989], [4.579, 6.246, 18.917], [3.049, 9.758, 17.912], [2.95, 9.051, 22.082], [1.2, 6.386, 20.986], [4.482, 2.616, 14.749], [1.098, 1.38, 18.889], [2.956, 7.798, 20.497], [8.189, 2.51, 22.462], [4.704, 7.76, 22.454], [9.948, 5.277, 20.706], [2.71, 1.804, 17.79], [4.696, 1.14, 20.981], [0.229, 2.552, 14.599], [1.299, 6.827, 18.863], [4.779, 1.333, 18.518], [9.727, 0.452, 14.965], [1.205, 7.757, 22.453], [9.56, 9.492, 17.782], [2.948, 5.271, 20.696], [9.948, 9.055, 22.086], [8.887, 3.055, 14.436], [5.83, 2.546, 16.308], [1.198, 10.198, 22.512], [7.422, 3.874, 15.458], [3.255, 7.824, 18.362], [10.554, 4.4, 18.3], [2.945, 0.023, 20.693], [1.196, 1.139, 20.986], [2.946, 3.802, 22.089], [6.156, 7.5, 13.364], [6.449, 7.801, 20.497], [3.275, 10.159, 14.133], [2.03, 5.167, 13.911], [2.836, 6.759, 16.778], [4.451, 9.075, 15.174], [2.814, 3.708, 17.479], [0.8, 4.964, 15.337], [4.918, 7.248, 14.696], [9.892, 6.53, 15.07], [3.512, 6.216, 14.101], [7.099, 2.692, 11.647], [10.398, 6.674, 16.81], [8.369, 5.668, 15.269]]}, "run_times": ["melt and quench of 2 cells with the learned potential PET-MAD, 64 runs (156 atoms): 2,020 to 5,730 s each on 4 vCPUs (AMD EPYC, Intel Xeon).", "r²SCAN relaxation, 128 runs (156 atoms): 102 to 724 s each on 16 vCPUs (AMD EPYC, Intel Xeon).", "HSE06 single point, 4 runs (156 atoms): 364 to 575 s each on 16 vCPUs (AMD EPYC)."]}